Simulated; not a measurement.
{"formula": "Rb2Rh(CO3)2", "space_group": "C2/m", "property": "relaxed structure and formation energy", "method": {"name": "r²SCAN", "program": "dft", "known_error": "On oxides and halides in our tests, it missed measured formation enthalpies by 0.07 eV per atom and volumes by 1% on average. Its competing phases and elements may have used any of our builds. Put on one zero, their energies agreed within 0.13 meV per atom in nine of ten, but about one magnetic run in fifty ended in another state."}, "notes": ["A learned potential took the relaxation's first steps, and DFT finished it. No distortion of lower symmetry was looked for, except any that an order of spins or orbitals brings, so the crystal may be unstable against one.", "The hull is built from a list of measured and predicted phases of these elements, in the same method. Most of those were relaxed by a learned potential and then loosely by DFT, which in a few left the potential's cell as it was.", "In our tests the cohesive energies of 22 transition metals missed by 0.4 eV per atom on average, and a compound carries its elements' errors in proportion.", "A label such as O1 counts that element's sites, in the structure's order.", "The formation energy is relative to bcc Rb, fcc Rh, graphite and O₂ molecules.", "Our list of phases has no other structure of this formula, so none was compared.", "Its gap is called direct or indirect in the zone of the magnetic cell, which is twice as large as the crystal's primitive cell and folds its bands.", "The calculation leaves out spin–orbit coupling, which is strong on Rh, and can change or remove the moments, and with them the order and any gap.", "r²SCAN can choose the wrong magnetic order, or give one to a crystal that really has none."], "caution": "Some of these results are doubtful; see the notes after them.", "structure": {"cell": {"a": 11.787, "b": 5.036, "c": 6.478, "beta": 116.07}, "sites": [["Rb", "4i", 0.19, 0, 0.6972], ["Rh", "2a", 0, 0, 0], ["C", "4i", 0.5042, 0, 0.7818], ["O", "4i", 0.3801, 0, 0.1606], ["O", "8j", 0.0617, 0.2803, 0.2532]], "relaxed_in": "r²SCAN", "before_relaxation": {"source": "a calculated one from the Alexandria database", "space_group": "C2/m", "cell": {"a": 12.351, "b": 5.076, "c": 6.654, "beta": 118.44}, "sites": [["Rb", "4i", 0.194, 0, 0.7057], ["Rh", "2a", 0, 0, 0], ["C", "4i", 0.4994, 0, 0.7778], ["O", "4i", 0.3898, 0, 0.1787], ["O", "8j", 0.0653, 0.2808, 0.2515]]}}, "values": {"formation_energy_eV_per_atom": -1.503, "energy_above_hull_meV_per_atom": 68, "cohesive_energy_eV_per_atom": 5.07, "band_gap_eV": 0.76, "gap_is_direct": false, "least_direct_gap_eV": 0.79, "density_g_per_cm3": 3.79, "volume_Å3_per_atom": 15.7, "magnetic_order": "antiferromagnetic", "kind_of_order_is_decided_in_this_method": true, "net_moment_μB_per_formula_unit": 0.0, "dimensions_of_bonding": 3, "is_polar": false, "nearest_neighbours_Å": {"C–O": 1.25, "Rh–O": 2.04, "Rb–O": 2.85}, "neighbours": {"Rb": "9 O (7 at 2.85 to 3.01 and 2 at 3.43 Å)", "Rh": "4 O at 2.04 Å [RhO₄ square]", "C": "3 O (1 at 1.25 and 2 at 1.31 Å)", "O1": "1 C at 1.25 Å and 3 Rb (1 at 2.85 and 2 at 2.92 Å)", "O2": "1 C at 1.31 Å, 1 Rh at 2.04 Å (C–O–Rh 118°) and 3 Rb (1 at 2.95, 1 at 3.01 and 1 at 3.43 Å)"}, "shortest_distances_of_other_pairs_Å": {"Rb–C": 3.5, "Rb–Rh": 3.57}, "lowest_mixture_of_other_formulas": [{"formula": "Rb2C2O5", "space_group": "P2_1", "share_of_atoms": 0.818, "formation_energy_eV_per_atom": -1.755, "structure_is_from": "our own calculations"}, {"formula": "Rh2O3", "space_group": "Pbcn", "share_of_atoms": 0.151, "formation_energy_eV_per_atom": -0.894, "structure_is_from": "the Materials Project"}, {"formula": "Rh", "share_of_atoms": 0.03}], "energy_above_that_mixture_meV_per_atom": 68}, "notes_on_the_results": {"notes": ["Through its 4 O, Rh shares corners with 4 C. Through its 3 O, C shares corners with 2 Rh. That count leaves out Rb.", "Without a U, the gap in r²SCAN of a compound with moments on an open d shell can be several times too narrow."]}, "run_times": {"relaxation_and_ground_state": ["The learned potential PET-MAD, first guess at the structure, which DFT may not use (11 atoms): 16 s on 4 vCPUs (Intel Xeon).", "r²SCAN single point, 4 runs (11 atoms): from 9 s (120 k-points, light settings) to 16 s (60 k-points, spin-polarised) on 4 vCPUs (Intel Xeon), summing to 54 s.", "r²SCAN single point, 8 runs (spin-polarised): from 9 s (22 atoms, 64 k-points, light settings) to 17 s (11 atoms, 256 k-points) on 16 vCPUs, summing to 93 s.", "r²SCAN relaxation (11 atoms, 120 k-points, spin-polarised, 9 steps): 20 s on 16 vCPUs (AMD EPYC).", "r²SCAN single point with band energies, 2 runs (22 atoms, 120 k-points, spin-polarised): 37 s (bands at 60 k-points) and 54 s (bands at 231 k-points) on 16 vCPUs (Intel Xeon).", "Together these used 59 vCPU-minutes."]}}